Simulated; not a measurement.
{"material": "amorphous In₇₄Si₂₆ oxide", "nominal_atomic_percent": {"In": 28.14, "O": 61.98, "Si": 9.89}, "how_its_cells_were_made": "The learned potential PET-MAD-S 1.6 cooled 6 melts of about 100 atoms (starting temperature 3400 to 4000 K) at 76 to 88 K/ps, with its pressure corrected to DFT's, to 45% of their starting temperature, and then to 300 K in a few ps. VASP, in r²SCAN+rVV10 without spin, then relaxed each glass's atoms and volume at 0 K. Springs kept the hot anions from pairing. So fast a quench leaves more disorder than a real glass has, and the composition may really crystallise or unmix.", "cell": "Number 6 of 6. One cell's values scatter about the glass's.", "atoms_in_the_cell": {"In": 28, "O": 62, "Si": 10}, "structure": {"method": "A learned potential's quench, last relaxed in r²SCAN+rVV10 by our DFT code.", "cubic_cell_side_angstrom": 10.937, "positions_angstrom": {"In": [[3.57, 3.07, 9.27], [0.39, 2.36, 3.95], [9.25, 7.55, 9.57], [5.78, 3.81, 7.03], [2.94, 0.75, 7.39], [10.19, 10.39, 2.16], [3.47, 2.55, 5.11], [1.53, 5.87, 8.72], [3.25, 8.57, 8.91], [9.29, 0.9, 9.73], [6.97, 4.9, 9.85], [6.55, 7.46, 7.18], [7.24, 1.27, 2.34], [9.34, 5.34, 6.76], [0.39, 2.6, 7.27], [2.53, 7.84, 1.57], [0.94, 9.63, 10.49], [9.1, 8.39, 5.53], [7.35, 8.74, 2.07], [9.22, 3.64, 1.51], [5.07, 3.22, 1.39], [8.18, 2.88, 4.87], [2.08, 4.64, 2.25], [4.41, 10.9, 0.33], [10.36, 7.27, 2.16], [5.2, 5.64, 3.9], [6.13, 10.86, 5.65], [1.15, 2.27, 0.11]], "O": [[5.25, 1.17, 1.69], [7.17, 7.24, 9.94], [9.23, 2.15, 3.03], [10.16, 3.07, 5.52], [0.78, 0.39, 3.2], [3.62, 8.81, 5.15], [3.0, 7.35, 7.34], [7.15, 4.47, 3.71], [5.12, 6.82, 5.69], [4.65, 0.78, 9.29], [8.89, 4.97, 10.6], [0.79, 4.36, 10.12], [1.78, 1.94, 8.94], [5.8, 9.64, 3.62], [10.74, 0.33, 0.19], [10.32, 5.9, 8.81], [3.23, 10.1, 2.88], [6.49, 1.33, 7.28], [6.88, 6.82, 2.79], [5.96, 9.25, 0.4], [9.76, 3.61, 8.22], [3.93, 2.74, 7.31], [3.08, 9.4, 10.82], [1.62, 4.1, 4.4], [2.63, 6.27, 5.08], [8.63, 7.3, 7.46], [9.92, 2.75, 10.56], [4.15, 0.5, 5.72], [7.21, 3.05, 1.18], [1.53, 4.6, 7.01], [7.74, 4.05, 6.48], [4.09, 4.45, 2.7], [6.94, 1.33, 4.39], [1.66, 10.12, 8.17], [2.33, 0.65, 1.0], [10.21, 9.41, 9.05], [7.3, 0.68, 9.78], [3.49, 5.18, 9.21], [0.52, 3.29, 1.92], [5.45, 8.83, 8.62], [5.38, 5.0, 0.21], [4.56, 7.28, 10.32], [9.14, 8.05, 0.68], [6.15, 5.59, 8.09], [7.22, 9.19, 6.13], [1.5, 7.67, 9.74], [4.9, 4.0, 5.19], [9.34, 8.73, 3.4], [10.67, 9.45, 6.32], [1.23, 6.5, 2.62], [9.28, 5.49, 2.61], [8.22, 10.58, 1.64], [5.99, 3.01, 9.21], [1.64, 1.66, 5.91], [10.92, 6.11, 5.6], [2.8, 1.91, 3.27], [3.22, 3.12, 0.34], [4.16, 7.68, 2.86], [0.74, 8.95, 1.52], [2.87, 5.96, 0.72], [8.34, 6.48, 4.97], [10.35, 0.71, 7.9]], "Si": [[2.33, 0.51, 2.62], [5.9, 8.21, 10.09], [6.18, 1.38, 8.85], [1.37, 5.29, 5.51], [7.98, 5.84, 3.53], [10.14, 4.31, 9.66], [3.56, 7.34, 5.84], [4.29, 9.1, 3.67], [4.06, 5.76, 10.61], [0.0, 10.11, 7.72]]}}, "density": {"method": "The volume that VASP's r²SCAN+rVV10 gave after the learned potential's quench.", "known_error": "It was 4% from the measured density (root mean square) in 45 oxide glasses and dense films.", "g_per_cm3": 5.7}, "thermal_conductivity": {"method": "Calculated by the harmonic theory of Allen and Feldman, in r²SCAN+rVV10 without spin, by our plane-wave PAW DFT code. That relaxed the cell's atoms again at its volume, to 0.003 eV/Å, and found its force constants by perturbation theory, at 500 eV and Γ. They were interpolated to 4×4×4 wavevectors, with the long-ranged forces of the Born charges. A mode's diffusivity sums its couplings to the others by the heat flux, and we gave that sum's delta function a Gaussian's standard deviation of 1.1 meV, which is four spacings of the lower half of the modes. The modes have Bose–Einstein statistics, and the structure is frozen at every temperature. Anharmonicity, the long free paths of sound waves, any electrons' heat and a film's interfaces are left out.", "known_error": "It usually reads low, and it failed its check on films. For about 55 bulk oxide glasses at room temperature, it gave a median 0.8 of the measured value, and 0.65 to 1.1 for eight in ten. About a quarter of those were measured as diffusivities, which we multiplied by our own heat capacities. For 19 oxide and nitride films the median was 0.8 too, but that range was 0.5 to 1.6, and it predicted the changes between one laboratory's films no better than assuming none. In–Zn and In–Ga–Zn oxides read 0.45 to 0.75, and no oxide of Hf or Zr could be checked. Other temperatures are nearly unchecked, and the cold values can be much lower still, as Si₃N₄'s was at 100 K.", "at_300_k_w_per_m_k": 0.632, "along_x_y_and_z_at_300_k_w_per_m_k": [0.653, 0.665, 0.579], "by_temperature_w_per_m_k": {"100 K": 0.369, "150 K": 0.476, "200 K": 0.548, "250 K": 0.597, "300 K": 0.632, "400 K": 0.675, "500 K": 0.7, "600 K": 0.714}}, "dielectric_response": {"method": "Perturbation theory in r²SCAN+rVV10 by our DFT code, on a shifted 2×2×2 mesh, with the ions' part from the harmonic modes at Γ. One soft mode can dominate that part in a cell.", "known_error": "These weren't themselves checked against measurements. In 356 oxide cells both constants were a median 2% above those of a method in VASP, whose static constant erred by about 25% against measured oxides. That one was 1.6 to 1.8 times too high for five of nine films with much La or Zr, and only 0.4 to 0.6 of the four highest measured constants, those of Nb₂O₅, SrTa₂O₆, LaLuO₃ and a bismuth borate.", "electronic_dielectric_constant": 3.76, "static_dielectric_constant": 12.8, "mean_born_charges_e": {"In": 3.26, "O": -1.99, "Si": 3.23}}, "run_times": ["r²SCAN+rVV10 relaxation, perturbation theory with a field and Allen–Feldman sums in our DFT code (100 atoms): 554 s on 16 vCPUs (AMD EPYC)."]}